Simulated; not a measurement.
{"formula": "MgMnF4", "space_group": "C2/c", "property": "electronic permittivity and Born charges", "method": {"name": "HSE06 perturbation theory, with the ions held, on the structure from r²SCAN+U (U = 1.7 eV on Mn), in its magnetic order", "program": "dft", "known_error": "In our tests of HSE06 on 15 magnetic insulators, beside four in which it gave no value or didn't finish, the electronic permittivity was typically 6% from the measured one, and no crystal's mean error was much over 10%, except in two compounds of Eu, whose values were 20 and 51% too high."}, "notes": ["The indices and the reflectance, at normal incidence, hold well below the gap and above the vibrations, and the polarisability is by Clausius and Mossotti's relation. A single permittivity is a mean over directions, and the single index and the reflectance follow from the mean electronic permittivity. The principal indices are listed lowest first, and the birefringence is their spread.", "Tensors have x along a and y in the plane of a and b, and a Born tensor is that of the atom at its site's listed position, with a row for each direction of the field. An element's sites are numbered in the structure's order.", "The structure's stability wasn't tested in HSE06.", "The remaining notes are on the crystal's structure and ground state.", "In our tests on five chlorides and bromides, the gap in r²SCAN with a U was up to 1.5 eV too narrow. We have tested no fluoride, whose gap may be several eV too narrow.", "r²SCAN+U can choose the wrong magnetic order, or give one to a crystal that really has none."], "caution": "The crystal's structure or ground state is in some doubt; see the notes after the results.", "structure": {"cell": {"a": 6.903, "b": 10.793, "c": 4.961, "beta": 132.11}, "sites": [["Mg", "4e", 0, 0.0874, 0.25], ["Mn", "4e", 0, 0.6497, 0.25], ["F", "8f", 0.1708, 0.206, 0.1705], ["F", "8f", 0.2359, 0.039, 0.7742]], "relaxed_in": "r²SCAN+U (U = 1.7 eV on Mn)", "starting_structure": "a calculated one from the Alexandria database"}, "values": {"electronic_permittivity": 2.15, "refractive_index": 1.47, "principal_refractive_indices": [1.456, 1.467, 1.479], "birefringence": 0.022, "reflectance_below_the_gap": 0.036, "electronic_polarisability_Å3_per_formula_unit": 4.54, "electronic_permittivity_tensor": [[2.15, 0, 0.03], [0, 2.15, 0], [0.03, 0, 2.16]], "born_charges_e": [{"site": "Mg", "mean": 2.09, "tensor": [[2.13, 0, -0.1], [0, 2.05, 0], [-0.09, 0, 2.08]]}, {"site": "Mn", "mean": 2.33, "tensor": [[2.27, 0, 0.23], [0, 2.33, 0], [0.22, 0, 2.38]]}, {"site": "F1", "mean": -1.11, "tensor": [[-1.25, -0.02, -0.03], [-0.04, -1.1, 0.2], [-0.02, 0.21, -0.97]]}, {"site": "F2", "mean": -1.1, "tensor": [[-0.95, -0.03, -0.03], [-0.07, -1.09, -0.19], [-0.04, -0.17, -1.26]]}]}, "measured": ["Measured on MgMnF4 (phase not stated): refractive index 1.42 (at 589 nm, middle principal value).", "Measured on MgMnF4 (phase not stated): refractive index 1.452 (at 589 nm, greatest principal value)."], "ground_state": {"method": "r²SCAN+U", "program": "dft", "energy_above_hull_meV_per_atom": 38, "magnetic_order": "antiferromagnetic", "kind_of_order_is_decided_in_this_method": false}, "notes_on_the_results": {"notes": ["The remaining notes are on the crystal's structure and ground state.", "Another structure of this formula, one from Alexandria in space group P2_1/c, lies 31 meV per atom below the crystal.", "The magnetic order is undecided, since the lowest states are too close to rank with confidence.", "The gap depends on the order: in r²SCAN+U and on the same k-points, another state, with a net moment of 5.0 μB per formula unit, has a gap that is 0.34 eV narrower."]}, "run_times": {"this_property": ["HSE06 single point (24 atoms, 12 k-points, spin-polarised): 16 s on 16 vCPUs (AMD EPYC).", "HSE06 DFPT permittivity and Born charges with their ground state (24 atoms, 12 k-points, further k-points of its own for the field's response, spin-polarised): 3.5 min on 16 vCPUs (AMD EPYC).", "Together these used 61 vCPU-minutes."]}}